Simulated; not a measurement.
{"property": "binding of a point defect to a dislocation", "host": "SiC", "host_structure": "zinc-blende", "dislocation": "30° Shockley partial", "burgers_vector": "1/6⟨112⟩, 1.78 Å long", "line": "⟨110⟩", "glide_plane": "{111}", "core": "Si core", "form": "glide set, with its core atoms paired along the line", "defect": "Mo in place of Si", "series": ["Substitutes for Si, and its vacancy, at the 30° Shockley partial (Si core) in 3C-SiC, by defect", "Mo in place of Si at the dislocations of 3C-SiC, by dislocation"], "definition": "The defect's energy in the perfect crystal less that at its best place found at the core, each over the same cell without it, so that a positive value means attraction. The defect is defined by the atoms added and removed, and may take any shape. The main value has the Fermi level at the middle of each method's own gap, and on each side the charge that HSE06 makes stable there, among those found. The cores' own bands keep their filling.", "cell": "A periodic cell of 576 atoms, 12.3 Å long along the line, has two straight dislocations of opposite sign, joined by a ribbon of intrinsic stacking fault. Each lies 15 Å from the nearest other, and the cell was strained to cancel its mean stress, except along the line. The two cores are chemically unlike. One dislocation takes the defect.", "method": "Plane-wave PAW DFT in our DFT code, at 0 K, with no vibrations or spin–orbit coupling. Every run has a cutoff of 330 eV (the middle of its fade, and below the program's default for many elements) and Gaussian smearing of 0.01 eV. r²SCAN relaxed the structures, at its own lattice. The values in HSE06 and a dielectric-dependent r²SCAN hybrid (15.3% exact exchange, which is 1/ε∞ in r²SCAN) are single points on those. Each supercell's energy follows our DFT code's search for lower electronic states, magnetic ones included. The reference is a perfect supercell of 576 atoms with the same length along the line. Forces are under 0.02 eV/Å, at the k-point (¼, ¼, ¼). Charged cells have Kumagai and Oba's correction, with r²SCAN's static permittivity (a mean of 9.8), and the two cells are aligned by the potential at the atoms farthest from the cores. A charge counts only where our own test finds its carriers bound to the defect, and not spread through the cell or along a core. A carrier that only a hybrid's own relaxation would trap is missed.", "search": "At the core the learned potential PET-MAD made 62 relaxations, from unlike sites and from random leaps. At each charge of the main search another learned potential relaxed 41 starts. DFT relaxed 24 structures: the lowest of those and some sites picked for their strain or bonding, and at other charges its own lowest and some with a bond opened. The perfect crystal was searched likewise, with 4 in DFT.", "known_errors": "This kind of calculation missed its small check against measurements. In Si, r²SCAN binds neutral O 44% and neutral B 90% more strongly than measured, and neutral Au 53% more weakly, though measurements average over sites. A weaker check of sites, mostly against images of nitride alloys, passed with 9 of 10: in eight cases in GaN, AlN and diamond (four from one experiment) r²SCAN puts the solute on the observed side of the core, as its size alone would, and in GaN it picks the dislocation that gathers more Al, but not the one that gathers more Mg. Binding energies in other hosts, and the charge levels, are unchecked. In 15 repeats, a cell with 1.8 times the atoms changed r²SCAN's binding by 0.025 eV (3%) on average, and by up to 0.08 eV (20%) for a charged dopant in GaAs. In 5, a longer line changed it by 0.016 eV (1%) on average. In 29 random cases, two searches from different seeds, one twice as wide and neither with exchanges of atoms, gave main values within 0.05 eV in 25. For a vacancy and an interstitial in SiC they differed by 0.6 and 0.7 eV (19 and 66%). In 6 cases the energy at some charge differed by over 0.1 eV, so the other charges and the levels are less sure. On 67 bindings in 14 semiconductors, r²SCAN in VASP differed by 0.024 eV (2%) on average, and at most by 0.18 eV (43%), for Cu in InP. That leaves out five in which VASP ended in another spin state, and those in which it gave no value. In 58 tests of r²SCAN, PBEsol and RPBE on small cells, these settings gave forces within 0.5% of those at 600 eV with the default cores.", "charge": {"at_the_core": 1, "in_the_perfect_crystal": 1}, "binding_energy_eV": {"r²SCAN": 0.78, "HSE06": 0.75, "dielectric-dependent r²SCAN hybrid": 0.79}, "agreement": "All find attraction. They span 0.04 eV, or 5% of their mean size.", "by_charge": {"+2": {"r²SCAN at the core": "4 C at 1.96–1.99 Å, 0.0 μB, but not stable while the clean core is neutral, so the core itself may hold these carriers", "r²SCAN in the perfect crystal": "4 C at 1.95 Å, 0.0 μB"}, "+1": {"r²SCAN at the core": "4 C at 2.00–2.05 Å, 1.0 μB", "r²SCAN in the perfect crystal": "4 C at 1.99 Å, 1.0 μB", "binding_eV": {"r²SCAN": 0.78, "HSE06": 0.75}}, "0": {"r²SCAN at the core": "4 C at 2.05–2.07 Å, 2.0 μB", "r²SCAN in the perfect crystal": "4 C at 2.03 Å, 2.0 μB", "binding_eV": {"r²SCAN": 0.71, "HSE06": 0.72}}, "−1": {"r²SCAN at the core": "leaves electrons in a band", "r²SCAN in the perfect crystal": "not calculated"}, "−2": {"r²SCAN at the core": "leaves electrons in a band", "r²SCAN in the perfect crystal": "leaves electrons in a band"}}, "charge_levels": {"about": "Transitions between the charges that count, in eV above the perfect crystal's valence edge, so with no shallow, hydrogen-like ones. HSE06 has only the charges that r²SCAN makes stable, or nearly so, in or near its gap, at the core or in the crystal. The core's are given only within the window in which the clean core stays neutral, as judged by the clean array's bands and by opening a bond to trap two carriers.", "r²SCAN": {"crystal's_gap": 1.72, "in_the_perfect_crystal": {"+2/+1": 0.38, "+1/0": 0.94}, "window": [0.49, 1.72], "at_the_core": {"+1/0": 1.0}, "binding_eV_with_the_Fermi_level_at_the_window's_ends": [0.78, 0.71]}, "HSE06": {"crystal's_gap": 2.23, "in_the_perfect_crystal": {"+2/+1": 0.61, "+1/0": 1.27}, "window": [0.77, 2.23], "at_the_core": {"+1/0": 1.3}, "binding_eV_with_the_Fermi_level_at_the_window's_ends": [0.75, 0.72]}}, "by_place": {"about": "r²SCAN's binding at each unlike place that it relaxed, with the charge 0 there and in the perfect crystal.", "columns": ["x from the core's middle (Å)", "y", "the clean site's volume (% over the crystal's)", "nearest atoms", "binding (eV)"], "rows": [[1.4, -2.1, 5.8, "4 C at 2.05–2.07 Å", 0.71], [2.5, 0.3, -2.1, "4 C at 2.04–2.11 Å", 0.68], [-1.3, -2.1, 4.2, "4 C at 2.01–2.10 Å", 0.66], [0.1, 0.6, 11.9, "3 C at 1.99–2.02 Å", 0.42], [2.5, 0.4, 0.1, "4 C at 2.02–2.08 Å", 0.36], [-0.7, 2.9, -4.6, "4 C at 2.02–2.07 Å", 0.05], [-7.9, 7.9, 0.1, "4 C at 2.03–2.04 Å", 0.0, "between the dislocations"]]}, "structures_in_r²SCAN": {"about": "Of the main states. Atoms are given in Å from the guest, with z along the line, and at the core y normal to {111}. The crystal's nearest neighbours are 1.89 Å apart. A Löwdin charge depends on its basis, and suits only a comparison of the two places.", "clean_core": {"period_ang": 6.16, "in_6.16_ang_of_line": {"rings_of_3_4_5_or_7_atoms": {"5": 3}, "atoms_without_their_four_usual_neighbours": {"Si bonded to 3 C and 1 Si": 2}}, "shortest_and_longest_bonds_ang": {"Si–C": [1.84, 2.0], "Si–Si": [2.37, 2.37]}, "least_and_greatest_bond_angle_deg": [91, 124]}, "at_the_core": {"ang_from_the_core's_middle": 2.5, "side": "away from the extra half-plane (stretched)", "clean_site's_Voronoi_volume_percent_over_the_crystal's": 5.8, "clean_site's_neighbours": {"C": 4}, "electron's_potential_energy_at_the_clean_site_over_the_far_atoms'_eV": -0.3, "nearest_atoms": "4 C at 2.00–2.05 Å", "ang_off_its_site": 0.04, "host_atoms_that_moved_over_0.3_bonds": 0, "Lowdin_charge_e": 1.12, "moment_added_to_the_cell_muB": 1.0, "guest's_Hirshfeld_moment_muB": 0.75, "charge_correction_eV": 0.1, "atoms": ["Mo 0.00 0.00 0.00", "C 0.22 1.96 0.37", "C 0.98 -0.74 -1.59", "C 1.02 -0.68 1.60", "C -1.91 -0.64 -0.38", "Si 1.17 2.50 -1.20", "Si -2.81 0.00 1.13", "Si 0.05 -0.04 -3.11", "Si 0.07 -0.02 3.12", "Si 0.91 -2.60 1.46", "Si 2.80 -0.05 -1.46", "Si -1.83 -2.57 -0.27", "Si -1.41 2.71 1.00", "Si 0.91 -2.63 -1.63", "Si 2.83 -0.05 1.64", "C 0.30 1.82 -2.74", "C -1.77 -0.59 2.74", "Si 1.21 2.52 1.91"]}, "in_the_perfect_crystal": {"nearest_atoms": "4 C at 1.99 Å", "ang_off_its_site": 0.0, "host_atoms_that_moved_over_0.3_bonds": 0, "Lowdin_charge_e": 1.1, "moment_added_to_the_cell_muB": 1.0, "guest's_Hirshfeld_moment_muB": 0.74, "charge_correction_eV": 0.11, "atoms": ["Mo 0.00 0.00 0.00", "C -1.89 -0.64 0.00", "C -0.03 1.99 0.00", "C 0.96 -0.68 -1.61", "C 0.96 -0.68 1.61", "Si -0.01 0.01 3.11", "Si -0.01 0.01 -3.11", "Si 1.81 2.54 0.00", "Si -1.79 -2.55 0.00", "Si 2.72 0.01 1.55", "Si 0.90 -2.57 -1.55", "Si -0.91 2.55 1.57", "Si -2.71 0.01 -1.57", "Si 2.72 0.01 -1.55", "Si 0.90 -2.57 1.55", "Si -2.71 0.01 1.58", "Si -0.91 2.55 -1.58"]}}, "run_times": ["r²SCAN relaxation of the host alone in the dipole's cell, with a search for lower electronic states, in our DFT code (576 atoms): 290 s on 16 vCPUs (AMD EPYC).", "a search of a defect's sites and shapes, with the learned potential PET-MAD, 2 runs (576 atoms): 278 to 318 s each on 16 vCPUs (AMD EPYC).", "r²SCAN relaxation of the defect in the dipole's cell, with a search for lower electronic states, in our DFT code, 24 runs (576 atoms): 28 to 148 s each on one H100.", "relaxations with a learned potential, and not DFT, 9 runs (576 atoms): 5 to 10 s each on one shared H100.", "r²SCAN relaxation of the host after the guest has left, in the dipole's cell, with a search for lower electronic states, in our DFT code, 3 runs (576 atoms): 17 to 19 s each on one H100.", "HSE06 single point of the defect in the dipole's cell, with a search for lower electronic states, in our DFT code, 3 runs (576 atoms): 39 to 49 s each on one H100.", "HSE06 single point of the host alone in the dipole's cell, with a search for lower electronic states, in our DFT code (576 atoms): 27 s on one H200.", "r²SCAN relaxation of carriers that the clean core traps, in the dipole's cell, with a search for lower electronic states, in our DFT code, 2 runs (576 atoms): 298 to 303 s each on 16 vCPUs (AMD EPYC).", "HSE06 single point of carriers that the clean core traps, in the dipole's cell, with a search for lower electronic states, in our DFT code (576 atoms): 28 s on one H200.", "dielectric-dependent r²SCAN hybrid single point of the defect in the dipole's cell, with a search for lower electronic states, in our DFT code (576 atoms): 72 s on one H100.", "dielectric-dependent r²SCAN hybrid single point of the host alone in the dipole's cell, with a search for lower electronic states, in our DFT code (576 atoms): 38 s on one H200.", "r²SCAN relaxation of the host alone in the perfect supercell, with a search for lower electronic states, in our DFT code (576 atoms): 245 s on 16 vCPUs (AMD EPYC).", "r²SCAN relaxation of the defect in the perfect supercell, with a search for lower electronic states, in our DFT code, 4 runs (576 atoms): 24 to 80 s each on one H100.", "HSE06 single point of the defect in the perfect supercell, with a search for lower electronic states, in our DFT code, 3 runs (576 atoms): 34 to 55 s each on one H100.", "HSE06 single point of the host alone in the perfect supercell, with a search for lower electronic states, in our DFT code (576 atoms): 29 s on one H200.", "dielectric-dependent r²SCAN hybrid single point of the defect in the perfect supercell, with a search for lower electronic states, in our DFT code (576 atoms): 76 s on one H100.", "dielectric-dependent r²SCAN hybrid single point of the host alone in the perfect supercell, with a search for lower electronic states, in our DFT code (576 atoms): 36 s on one H200."]}